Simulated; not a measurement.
{"formula": "Cr2AlC", "space_group": "R-3m", "property": "shifts of the vibrations at Γ with pressure", "method": {"name": "harmonic modes at Γ, from force constants by displacements in r²SCAN, in cells with 2% less and more volume, with the shape and atoms relaxed, in the same magnetic order", "program": "The DFT code, with our own scripts for the modes and their slopes", "known_error": "In our only test on a metal, Sb, the slope was nearly twice the measured one, while in 14 insulators without moments, half of 62 measured slopes, all under 10 cm⁻¹ per GPa, were met within 0.4."}, "notes": ["A Grüneisen parameter is −d ln ν/d ln V, and a slope is that times the frequency over the bulk modulus, both at zero pressure and 0 K.", "In our tests on 20 non-magnetic metals in r²SCAN, 1.5 times the k-points along each axis changed the highest line's Grüneisen parameter by 3% or less in 18, and by 10 and 14% in the other two.", "In our tests, two codes' Grüneisen parameters differed by up to 0.15 for lines above 170 cm⁻¹, and mostly by up to 0.4 for those from 90 to 150, and none under 90 was compared.", "The k-points can move a metal's low modes far: in our tests a denser mesh raised one by half in one metal, and made a large imaginary one real in another.", "The remaining notes are on the crystal's structure and ground state.", "r²SCAN puts the magnetic metals Cr, Fe and Co too low in energy beside many of their compounds, so one that has been made can seem unstable, most of all where that element is among its competing phases.", "r²SCAN can give a metal moments that are too large, or that the real one lacks, and can choose the wrong order."], "caution": "Some of these results are doubtful; see the notes after them.", "structure": {"cell": {"a": 2.922, "c": 19.261}, "sites": [["Cr", "6c", 0, 0, 0.2218], ["Al", "3a", 0, 0, 0], ["C", "3b", 0, 0, 0.5]], "relaxed_in": "r²SCAN", "starting_structure": "a calculated one from the Alexandria database"}, "values": {"highest_mode_slope_cm-1_per_GPa": null, "highest_mode_gruneisen_parameter": null, "least_gruneisen_parameter_of_modes_from_50_cm-1": null, "modes": [{"frequency_cm-1": 171, "symmetry": "Eu", "allowed_in": "infrared", "gruneisen_parameter": 1.72, "slope_cm-1_per_GPa": 2.2, "kinetic_energy_and_motion": "Al 81%, Cr 17%"}, {"frequency_cm-1": 247, "symmetry": "Eg", "allowed_in": "Raman", "gruneisen_parameter": 0.65, "slope_cm-1_per_GPa": 1.2, "kinetic_energy_and_motion": "Cr 100%"}, {"frequency_cm-1": 297, "symmetry": "A2u", "allowed_in": "infrared", "gruneisen_parameter": null, "slope_cm-1_per_GPa": null, "kinetic_energy_and_motion": "Al 81%, Cr 15%"}, {"frequency_cm-1": 325, "symmetry": "A1g", "allowed_in": "Raman", "gruneisen_parameter": 1.06, "slope_cm-1_per_GPa": 2.5, "kinetic_energy_and_motion": "Cr 100%"}, {"frequency_cm-1": 599, "symmetry": "A2u", "allowed_in": "infrared", "gruneisen_parameter": null, "slope_cm-1_per_GPa": null, "kinetic_energy_and_motion": "C 88%; stretches Cr–C"}, {"frequency_cm-1": 706, "symmetry": "Eu", "allowed_in": "infrared", "gruneisen_parameter": null, "slope_cm-1_per_GPa": null, "kinetic_energy_and_motion": "C 90%; stretches Cr–C"}], "bulk_modulus_GPa": 136, "percent_change_of_axes_for_1_percent_of_volume": {"a": 0.34, "c": 0.32}}, "measured": ["Measured on Cr2AlC (P63/mmc): bulk modulus 138 GPa (polycrystal, ultrasonic speeds of sound).", "Measured on Cr2AlC (MAX phase, P63/mmc): bulk modulus 165 GPa.", "Measured on Cr2AlC (MAX 211): bulk modulus 166 GPa (anvil cell compression)."], "ground_state": {"method": "r²SCAN", "program": "dft", "energy_above_hull_meV_per_atom": 55, "magnetic_order": "antiferromagnetic"}, "notes_on_the_results": {"notes": ["The lines at 297, 599 and 706 cm⁻¹ move too unevenly on the two sides to have a single slope. Squeezing and stretching give Grüneisen parameters of −1.83 and 1.00 at 297 cm⁻¹; −3.79 and −0.36 at 599 cm⁻¹; 0.33 and 0.57 at 706 cm⁻¹. Any other figure for such a line is the mean of the two sides', and counts as no value.", "If it's really a metal, free electrons largely hide the infrared lines.", "A separate calculation of its harmonic spectrum, by frozen waves, found no imaginary mode at its own wavevectors.", "The remaining notes are on the crystal's structure and ground state.", "The crystal lies 55 meV per atom above another structure of this formula, one from the Materials Project in space group P6_3/mmc."]}, "run_times": {"this_property": ["r²SCAN relaxation in a fixed cell, 5 runs (8 atoms, 1,323 k-points, spin-polarised): from 7 s (1 step) to 14 s (3 steps) on 16 vCPUs (AMD EPYC), summing to 55 s.", "r²SCAN finite-difference Γ-point phonons with their ground state, 3 runs (8 atoms, 1,323 k-points, spin-polarised): 3.7 to 5.6 min each on 16 vCPUs, summing to 14 min.", "Together these used 3.9 vCPU-hours."]}}